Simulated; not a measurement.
{"formula": "K4Ac3NpS8", "space_group": "R-3m", "property": "effective masses", "method": {"name": "r²SCAN+rVV10 without spin–orbit coupling or phonons, as the bare bands' conductivity masses, averaged over each edge's carriers at 300 K", "program": "The DFT code and BoltzTraP2 26.3.1"}, "notes": ["A carrier's mass is the harmonic mean over directions.", "The distance to the next band is the least at one k-point, among the states within 0.1 eV of the edge.", "A density-of-states mass is that of one band with both spins which would hold as many carriers.", "Spin–orbit coupling splits a degenerate valence top, and can make the holes' density-of-states mass lighter.", "The moments are held in their order, which a real crystal may have lost at 300 K. Another order, even of nearly the same energy, can halve or double a heavy mass.", "Values are capped at 50 mₑ. A heavier mass is only rough, and the interpolation's noise can make it far too light.", "The calculated cell is nearly 4 copies of a smaller one. That folds the bands, so the next band can be the same one, brought from another wavevector.", "In reality an actinide's 5f bands are much changed by spin–orbit coupling and by correlation, which are left out, so the figures for any edge that is made of them are only a rough guide.", "The remaining notes are on the crystal's structure and ground state.", "A partly filled 5f shell has several states in r²SCAN, and a calculation can end in one that is up to 0.1 eV per atom above the lowest, with another gap and another ranking of the magnetic orders.", "The ground state's moments on neptunium are the spins alone, without the orbital moments that spin–orbit coupling brings. The real moments on neptunium, and their order, may be quite different, or they may vanish.", "r²SCAN puts the filled 5f levels of neptunium too high and the empty ones too low, so the real gap may be much wider than r²SCAN's.", "With spin–orbit coupling a gap in r²SCAN+rVV10 is usually too narrow, so it needn't be nearer the real one than the gap without.", "r²SCAN+rVV10 can choose the wrong magnetic order, or give one to a crystal that really has none."], "caution": "Some of these results are doubtful; see the notes after them.", "structure": {"cell": {"a": 8.698, "c": 21.83}, "sites": [["K", "3a", 0, 0, 0], ["K", "9e", 0.5, 0, 0], ["Ac", "9d", 0.5, 0, 0.5], ["Np", "3b", 0, 0, 0.5], ["S", "6c", 0, 0, 0.2403], ["S", "18h", 0.1608, 0.8392, 0.5712]], "relaxed_in": "r²SCAN+rVV10", "starting_structure": "a calculated one from the Alexandria database"}, "values": {"electron_mass_mₑ": 0.61, "electron_masses_by_direction_mₑ": {"in the ab plane": 0.54, "along c": 0.8}, "electron_density_of_states_mass_mₑ": 0.37, "effective_density_of_conduction_states_at_300_K_per_cm3": 5.5e+18, "distance_to_the_next_conduction_band_of_its_spin_eV": 0.09, "distance_to_the_conduction_bottom_of_the_other_spin_eV": 0.16, "hole_mass_mₑ": 4.6, "hole_masses_by_direction_mₑ": {"in the ab plane": 3.1, "along c": "over 50"}, "hole_density_of_states_mass_mₑ": 5.1, "effective_density_of_valence_states_at_300_K_per_cm3": 2.9e+20, "distance_to_the_next_valence_band_of_its_spin_eV": 0.0, "distance_to_the_valence_top_of_the_other_spin_eV": 1.71}, "ground_state": {"method": "r²SCAN+rVV10", "program": "dft", "energy_above_hull_meV_per_atom": 8, "magnetic_order": "ferromagnetic", "kind_of_order_is_decided_in_this_method": false}, "notes_on_the_results": {"notes": ["Holes: 3.14 mₑ in the ab plane and 76 along c, with a harmonic mean of 4.62. Their density-of-states mass, that of one band with both spins which would hold as many carriers as all their valleys do, is 5.12 mₑ. Two bands of one spin meet at the edge, to within 5 meV. The other spin's edge lies about 1.71 eV lower.", "The gap of these bands, 1.29 eV, is well under HSE06's, 2.26, so their edges may be other states than the real ones, or have other shapes.", "The remaining notes are on the crystal's structure and ground state.", "The magnetic order is undecided, since the lowest states are too close to rank with confidence.", "The gap depends on the order: in r²SCAN+rVV10 and on the same k-points, another state, with opposed spins and no net moment, has a gap that is 0.08 eV wider."], "on_the_method": {"known_error": "We have no test on magnets or on bands as narrow as its holes', whose masses depend strongly on the functional, and whose real carriers often hop as small polarons."}}, "run_times": {"this_property": ["r²SCAN+rVV10 single point with band energies, 5 runs (16 atoms, 98 k-points, spin-polarised): from 70 s (bands at 121 k-points) to 3.6 min (bands at 320 k-points) on 16 vCPUs (Intel Xeon), summing to 11 min.", "BoltzTraP2, band interpolation and Boltzmann transport (16 atoms, 10 bands, 269 irreducible k-points): 5 s on 4 vCPUs (AMD EPYC).", "Together these used 3.0 vCPU-hours."]}}